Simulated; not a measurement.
{"formula": "Ti3Pd5", "space_group": "P4/mmm", "property": "surface energy and work function", "of": {"face": "(1 1 0)", "termination": "Ti3Pd5, with Ti3Pd5 at 2.32 Å beneath it as cut"}, "method": {"name": "r²SCAN on a slab", "program": "dft", "known_error": "In our r²SCAN tests, work functions were 0.2 eV too low on average and up to 0.7 (37 faces of 16 crystals), and five elements' mean surface energies within 21% of measurement; compounds' are untested."}, "notes": ["The surface stress is rough: in our test on one face of a metal, it went from 0.8 to 1.9 N/m with the mesh and the thickness.", "The cut breaks 22.6 Ti–Pd (2.61 to 2.80 Å), 11.3 Pd–Pd (2.80 to 3.28 Å) and 11.3 Ti–Ti (3.28 Å) bonds per nm², for the two new faces together.", "The slab is bare and stoichiometric. A learned potential (PET-OMat) chose its cut and starting positions, from which r²SCAN relaxed it. A reconstruction may have been missed, and no other thickness was tried."], "structure": {"cell": {"a": 3.279, "c": 11.428}, "sites": [["Ti", "1a", 0, 0, 0], ["Ti", "2h", 0.5, 0.5, 0.3629], ["Pd", "1b", 0, 0, 0.5], ["Pd", "2g", 0, 0, 0.2576], ["Pd", "2h", 0.5, 0.5, 0.1196]], "relaxed_in": "r²SCAN", "starting_structure": "a calculated one from the Materials Project", "slab": {"atoms": 40, "thickness_A": 11.6, "surface_cell": {"a": 4.64, "b": 11.43, "gamma": 90.0}}}, "values": {"surface_energy_J_per_m2": 1.66, "work_function_eV": 4.34, "tensile_surface_stress_averaged_over_directions_N_per_m": 1.3, "outer_atoms_move_out_from_slab_middle_A": {"Ti": -0.06, "Pd": {"least": -0.21, "greatest": -0.05}}}, "ground_state": {"method": "r²SCAN", "program": "dft", "energy_above_hull_meV_per_atom": 0, "magnetic_order": "none"}, "run_times": {"this_property": ["The learned potential PET-OMat, first guess at the structure, which DFT may not use (8 atoms): 7 s on 4 vCPUs (AMD EPYC).", "The learned potential PET-OMat, screening and relaxations of candidate slabs, 3 runs (at most 112 atoms): from 23 s (1 face) to 2.7 min (15 faces) on 16 vCPUs, summing to 3.7 min.", "r²SCAN relaxation in a fixed cell, 3 runs (cell with vacuum): from 5.0 min (40 atoms, 32 k-points, 4 steps) to 11 min (32 atoms, 44 k-points, 8 steps) on 16 vCPUs (Intel Xeon), summing to 24 min.", "r²SCAN relaxation in a fixed cell (8 atoms, 121 k-points, cell with vacuum, 3 steps): 31 s on 4 vCPUs (AMD EPYC).", "r²SCAN single point, 3 runs (cell with vacuum): from 90 s (40 atoms, 60 k-points) to 2.2 min (32 atoms, 85 k-points) on 16 vCPUs (AMD EPYC), summing to 5.3 min.", "r²SCAN single point, 4 runs (8 atoms): from 19 s (289 k-points, cell with vacuum) to 77 s (1,680 k-points) on 4 vCPUs (AMD EPYC), summing to 2.7 min.", "Together these used 9.0 vCPU-hours.", "These runs were for 4 cuts of its faces together."]}}